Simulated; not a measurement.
{"step": "CH2C* → CHC* + H*", "face": "Al₃Ta(110)", "about": "Part of a network of reactions for the thermal atomic layer deposition of Al3Ta on itself. The slab was cut from the crystal at rev-vdW-DF2's lattice (a = 3.846, c = 8.550 Å), and is 8.1 Å thick, with its lowest 57% of atoms held and Al outermost. In rev-vdW-DF2 it had the lowest surface energy of 23 endings of 9 low-index faces that aren't polar, each in its smallest cell, at chemical potentials midway between those of the film's equilibria with its two neighbouring solids. In rev-vdW-DF2's tests of this slab with Cl, CO and an adatom, a finer k-mesh than the energies' moved an energy of adsorption by up to 0.01 eV (0.7%), a wider cell (where the site was the same) by 0.01 eV (0.6%), and more held layers by 0.04 eV (2.3%), where the percentages are of those energies' mean size.", "method": "Plane-wave PAW DFT in our DFT code. rev-vdW-DF2 made the structures and vibrations, from starts that learned potentials proposed, and r²SCAN+rVV10, optB88-vdW and RPBE are single points on those structures. optB88-vdW is close kin to rev-vdW-DF2, so their agreement shows little, and RPBE has no dispersion, so it binds large fragments too weakly. A star marks what is adsorbed. Each fragment is alone in its cell on a clean face, where a film that grows is crowded and rough. Energies are electronic, with no zero-point energy unless they say so. The slab is Al66Ta18, with its lowest 48 atoms held, in a cell of 1.40 nm² by 22.5 Å, with a dipole correction. Its k-mesh is 2×2 shifted for structures and 3×3 for energies, which are extrapolated from a Gaussian smearing of 0.2 eV. Each energy had a search for lower electronic states. rev-vdW-DF2's also tested for a magnet, and the other methods have spin only where it found one. Wavenumbers are with the slab held still, so by the reduced mass the stretch of a bond to one of its atoms is too low, by up to about half where that atom is much the lighter. Reactants and products are each at their lowest found, and apart, from runs that aren't among those timed here. Atoms count as bonded within 1.22 times the sum of their covalent radii plus 0.1 Å, and hollows of different stacking aren't told apart.", "search": "The learned potential PET-MAD began 18 scans and 40 guesses with the bonds half made, and refined the lowest, which it also tried at 24 other places. Another learned potential climbed from 32 copies of the lowest tops. DFT tried 2 of the lowest paths, and a lower one may exist. Moves between sites and conformers are taken to be faster than the step. One calculator jumped between all these structures, which is the likely cause of any warning on its trajectory's energy.", "known_errors": ["Against 15 barriers of small molecules on Ru, Rh, Ir and NiAl, derived from measurements (three are those of functionals that match molecular beams, one of them RPBE), the mean absolute error was 0.41 eV (46% of the mean size) in rev-vdW-DF2, 0.50 (55%) in r²SCAN+rVV10, 0.35 (39%) in optB88-vdW and 0.16 (18%) in RPBE. On average rev-vdW-DF2 put the 7 from the gas 0.56 eV (77%) too low, the 5 splittings on the surface 0.29 eV (31%) too low and the 3 recombinations 0.28 eV (22%) too high. In rev-vdW-DF2, 29 differences between them of over 0.2 eV (0.87 on average) were 58% off, and 86% had the right sign. So rev-vdW-DF2 missed our pass mark (0.2 eV and 25%, with differences under 50% off and 85% right in sign). RPBE met it. Trends between faces are barely tested. No measured case had a halogen, a precursor or a large ligand, or was on Mo or a silicide.", "A random 162 steps were searched again on PET-MAD alone, about three times as hard and from another seed. In rev-vdW-DF2 its top was over 0.1 eV lower (about 14% of a typical barrier) in 24, and that much higher in 11. Only 10 of the lower ones were converged saddles that lead to the products, and those were at most 0.5 eV lower.", "As a test of the program alone, VASP made r²SCAN+rVV10 single points on the same structures for 1099 steps of smaller fragments without spin. Its barriers differed from our DFT code's by a mean 0.004 eV (0.6% of their mean size), and by at most 0.03."], "outcome": "The top is a saddle that was converged on DFT's forces, with a negative curvature along its mode. DFT relaxations from its two sides gave the structures before and after it. Those could stop at 0.05 eV/Å, so either may be a shelf and no true minimum.", "top_above_the_reactants_eV": {"rev-vdW-DF2": 1.28, "r²SCAN+rVV10": 1.34, "optB88-vdW": 1.3, "RPBE": 1.32, "range": "0.06 eV, 5% of their mean size (0.06 eV without RPBE)"}, "reaction_energy_eV": {"rev-vdW-DF2": 0.8, "r²SCAN+rVV10": 0.82, "optB88-vdW": 0.8, "RPBE": 0.76, "range": "0.06 eV, 8% of their mean size (0.02 eV without RPBE)", "signs": "agree"}, "rates": {"about": "By transition-state theory, at kT/h over the highest in free energy of the top and the two sides, with no tunnelling, diffusion or count of equivalent paths. Where two fragments meet, a constant is per site, and is to be multiplied by both coverages. The adsorbate's atoms vibrate harmonically on a rigid slab, with imaginary modes and those under 50 cm⁻¹ raised to that, which understates the entropy of what is loosely bound.", "°C": [200, 300, 400], "forward": {"rev-vdW-DF2_zero_point_change_to_the_top_eV": -0.18, "rev-vdW-DF2_prefactor_over_the_top_at_300_°C_per_s": "9.1e+12", "log10_rate_constant_per_s": {"rev-vdW-DF2": [1.2, 3.3, 4.8], "r²SCAN+rVV10": [0.5, 2.7, 4.3], "optB88-vdW": [1.0, 3.1, 4.7], "RPBE": [0.7, 2.9, 4.5], "range": [0.7, 0.6, 0.5], "range_without_RPBE": [0.7, 0.6, 0.5]}}, "backward": {"rev-vdW-DF2_zero_point_change_to_the_top_eV": -0.02, "rev-vdW-DF2_prefactor_over_the_top_at_300_°C_per_s": "1.2e+13", "log10_rate_constant_per_s": {"rev-vdW-DF2": [8.2, 9.1, 9.7], "r²SCAN+rVV10": [7.7, 8.7, 9.4], "optB88-vdW": [8.0, 8.9, 9.6], "RPBE": [7.2, 8.3, 9.0], "range": [1.0, 0.8, 0.7], "range_without_RPBE": [0.5, 0.4, 0.3]}}}, "in_rev-vdW-DF2": {"apart": {"CH2C*": "C to 2 Al and 1 Ta; C to 1 Ta", "CHC*": "C to 2 Al and 1 Ta; C to 2 Al", "H*": "H to 2 Al"}, "along_the_path": {"before": {"eV_against_the_top_on_the_structures_mesh": -1.29, "parting_C2–H4_Å": 1.1, "bonded": "C to 2 Al and 1 Ta; C to 1 Ta"}, "top": {"eV_against_the_top_on_the_structures_mesh": 0.0, "parting_C2–H4_Å": 1.86, "bonded": "C to 2 Al and 1 Ta; C to 1 Al and 1 Ta; H to 1 Al"}, "after": {"eV_against_the_top_on_the_structures_mesh": -0.21, "parting_C2–H4_Å": 2.67, "bonded": "C to 2 Al and 1 Ta; C to 1 Ta; H to 1 Al"}}, "at_the_top": {"bonds_to_the_slab_Å": {"C1–Al(s)": [1.95, 2.02], "C1–Ta(s)": [2.37], "C2–Ta(s)": [2.35], "C2–Al(s)": [2.55], "H4–Al(s)": [1.68]}, "own_bonds_Å": {"C1–C2": 1.36, "C2–H3": 1.1}, "bader_charge_e": -2.4, "bader_charges_e": {"C1": -1.44, "C2": -0.48, "H3": 0.07, "H4": -0.55}, "work_function_eV": {"clean": 4.01, "with_it": 4.09}, "d_band_centre_of_the_bonded_atoms_when_clean_eV": 0.47, "largest_move_of_a_slab_atom_Å": 0.19, "wavenumbers_cm-1": "720i 240 264 378 423 450 577 829 982 1314 1503 3015", "structure_Å": "C1 0.00 0.00 0.88; C2 0.25 -1.31 1.11; H3 0.80 -1.76 1.94; H4 -1.07 -2.48 1.69; Ta(s) 0.09 -1.10 -1.22; Al(s) -1.42 1.07 0.09; Al(s) 1.51 1.07 0.08; Al(s) 1.46 -3.21 -0.08; Al(s) -1.34 -3.18 0.18"}}, "run_times": ["a search for a fragment's poses with the learned potential PET-MAD (88 atoms): 168 s on 16 vCPUs (AMD EPYC).", "a search for a step's saddles with the learned potential PET-MAD (88 atoms): 619 s on 16 vCPUs (AMD EPYC).", "rev-vdW-DF2 search for a saddle and its ends in our DFT code, with the learned potential PET-MAD choosing the steps (88 atoms): 1,269 s on 16 vCPUs (Intel Xeon).", "rev-vdW-DF2 relaxation of a slab in our DFT code (84 atoms): 35 s on 16 vCPUs (AMD EPYC).", "rev-vdW-DF2 single point on a slab in our DFT code, with a search for lower electronic states, 3 runs (84 to 88 atoms): 15 to 307 s each on 16 vCPUs (AMD EPYC, Intel Xeon).", "r²SCAN+rVV10 single point on a slab in our DFT code, with a search for lower electronic states, 2 runs (84 to 88 atoms): 89 to 391 s each on 16 vCPUs (AMD EPYC, Intel Xeon).", "optB88-vdW single point on a slab in our DFT code, with a search for lower electronic states, 2 runs (84 to 88 atoms): 43 to 110 s each on 16 vCPUs (AMD EPYC, Intel Xeon).", "RPBE single point on a slab in our DFT code, with a search for lower electronic states, 2 runs (84 to 88 atoms): 25 to 31 s each on 16 vCPUs (AMD EPYC).", "searches for saddles and their ends with a learned potential, and not DFT (88 atoms): 6 s on one shared H100.", "rev-vdW-DF2 force constants of an adsorbate by finite differences in our DFT code (88 atoms): 401 s on 16 vCPUs (AMD EPYC)."]}